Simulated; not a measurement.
{"formula": "RuSi4P4", "space_group": "P1", "property": "point defect", "of": {"defect": "S on P's site", "site": ["P", "1a", 0.1609, 0.0181, 0.3199]}, "method": {"name": "r²SCAN supercell at one k-point, searched from several starting structures in PBEsol, corrected for its size, and set against HSE06's band edges", "program": "VASP 6.6.1, with our DFT code for the band edges and the permittivity, and pydefect 0.10.1 for the correction", "known_error": "Twenty donors' levels were 0.15 eV from measured ones on average, but the seven deeper than 0.1 eV were 0.4 off and the worst 1.4; formation energies were 0.5 eV off for Schottky and Frenkel pairs, nearly all in halides, and a like calculation of neutral oxygen vacancies was 0.8 eV off."}, "notes": ["Only the nearest neighbours are listed, so longer bonds may be left out.", "The remaining notes are on the crystal's structure and ground state.", "The gap in r²SCAN is typically 20 to 30% too narrow, by our tests."], "structure": {"cell": {"a": 4.952, "b": 5.652, "c": 6.181, "alpha": 85.5, "beta": 68.24, "gamma": 70.65}, "sites": [["Ru", "1a", 0, 0, 0], ["Si", "1a", 0.2375, 0.3455, 0.4333], ["Si", "1a", 0.3599, 0.5967, 0.8812], ["Si", "1a", 0.6713, 0.777, 0.2267], ["Si", "1a", 0.845, 0.974, 0.6902], ["P", "1a", 0.1609, 0.0181, 0.3199], ["P", "1a", 0.3425, 0.2297, 0.7592], ["P", "1a", 0.6209, 0.4132, 0.1237], ["P", "1a", 0.7677, 0.6447, 0.5643]], "relaxed_in": "r²SCAN", "starting_structure": "a calculated one from the Materials Project"}, "values": {"host_band_gap_eV": 2.24, "stable_charges": [1, -1], "further_charges_may_be_stable": true, "transition_levels": [{"charges": "+1/-1", "above_valence_band_eV": 1.93, "below_conduction_band_eV": 0.32}], "formation_energy_with_fermi_level_at_valence_band_top_eV": {"+1": -0.35, "0": 1.67, "-1": 3.5}, "formation_energy_with_fermi_level_in_mid_gap_eV": 0.77, "growth_for_these_energies": {"favours_the_defect": "most", "chemical_potentials_from_elements_at_0_K_eV": {"S": -1.03, "P": -0.39}, "in_equilibrium_with": ["solid RuSi₂ from the Materials Project", "solid SiS₂ from the Materials Project"]}, "capture_of_a_carrier": {"charge_before": -1, "captures": "hole", "zero_phonon_line_eV": 1.83, "relaxation_energy_eV": 0.33, "mean_phonon_energy_meV": 41, "huang_rhys_factor": 8.0, "classical_barrier_to_nonradiative_capture_eV": 1.72, "emission_peak_if_radiative_eV": 1.5, "emission_width_at_300_K_eV": 0.34}}, "ground_state": {"method": "r²SCAN", "program": "our DFT code", "energy_above_hull_meV_per_atom": 0, "magnetic_order": "none"}, "notes_on_the_results": {"notes": ["Charges from +1 to −1 were calculated, in a supercell of 54 atoms whose images lie 9.6 Å apart. There, at one mean-value k-point, away from Γ, VASP relaxed 13 defect structures with PBEsol, and then, with r²SCAN, the best at each charge that the defect held. A relaxation stops, often at its first step in the second functional, once it is predicted to gain under 4 meV more in the first or 8 meV in the second, and that gain is counted. One that runs out of steps may have up to 50 meV left. The size correction (after Kumagai and Oba) uses a static permittivity of 15.4 to 17.8 by axis. Of three sites it is on the one that is lowest at a charge of +1, by 0.12 and 0.13 eV in PBEsol. Its other charges were started only there, and on another site its levels may differ. Of the four sites that P has, only three were calculated.", "Aligned by the mean electrostatic potential, HSE06's valence-band top lies 0.46 eV below r²SCAN's, and its conduction-band bottom 0.12 eV above r²SCAN's, whose gap is 1.66 eV with the supercell's settings. Unless it is said below, a deep level stays put while those edges move, so its depth changes by that edge's shift.", "The level (+1/−1) takes more than one electron at once, but there the charge 0 lies 0.10 eV higher, so near that a negative U isn't shown.", "At a charge of +1, it has 3 Si at 2.21 to 2.37 Å and 1 Ru at 2.48 Å, where P had 3 Si at 2.22 to 2.31 Å and 1 Ru at 2.41 Å. At a charge of −1, it has 2 Si at 2.17 to 2.23 Å and 1 Ru at 2.51 Å, where P had 3 Si at 2.22 to 2.31 Å and 1 Ru at 2.41 Å (of which 1 Si is now 2.98 Å away).", "At a charge of −1 the defect can capture a hole from the valence-band top, which frees 1.83 eV. The atoms then move, by 2.0 amu^½ Å in mass-weighted distance, and give 0.33 eV to phonons, so the emission peaks at 1.50 eV. Of that relaxation, 0.02 eV is the correction for the cell's size, mostly for the ions' polarisation beyond it. The motion and its forces are only those within the cell. By the forces that set off that motion, the phonons' mean energy is 41 meV, and so the Huang–Rhys factor is 8.0. That makes the band 0.27 eV wide at half its height in the cold, and 0.34 eV at 300 K. The two states' parabolas cross 1.7 eV up, which is the classical barrier to capture without light. Any error in HSE06's gap passes into these energies. This capture is at the level (0/−1), 1.83 eV above the valence-band top and 0.41 eV below the conduction-band bottom. That isn't among the levels above, since the state at a charge of 0 misses being stable by 0.10 eV where it comes nearest. In that state, with one unpaired electron and 44% of the atoms' spin on one Ru and one Si, it has 3 Si at 2.18 to 2.64 Å and 1 Ru at 2.51 Å, where P had 3 Si at 2.22 to 2.31 Å and 1 Ru at 2.41 Å. Stiff modes rule the phonons' mean energy, so the Huang–Rhys factor is a lower bound. In our tests in GaN, this method's emission peaks were 0.15 to 0.9 eV too low.", "With the Fermi level less than 0.35 eV above the valence-band top its energy is below zero, so it would form until it had pushed the Fermi level back."]}, "run_times": {"this_property": ["Our DFT code, r²SCAN single point (9 atoms, 75 k-points): 9 s on 4 vCPUs (AMD EPYC).", "Our DFT code, HSE06 single point with band energies (9 atoms, 75 k-points, bands at 9 k-points): 2.1 min on 16 vCPUs (AMD EPYC).", "Our DFT code, r²SCAN single point with band energies (9 atoms, 150 k-points, bands at 4 k-points): 15 s on 4 vCPUs (AMD EPYC).", "Our DFT code, r²SCAN DFPT Γ-point phonons, permittivity and Born charges with their ground state (9 atoms, 120 k-points, further k-points of its own for the field's response): 59 s on 16 vCPUs (AMD EPYC).", "pydefect, finite-size charge corrections, 13 runs: 2 to 3 s each on 4 vCPUs (Intel Xeon), summing to 29 s.", "Its runs, timed or not, include those on the perfect crystal, and any on an element, but not those behind its hull of competing phases."]}}